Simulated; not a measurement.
{"capacitor": "A film of wurtzite Zn₀.₆₇Mg₀.₃₃O (0001), 8 cation planes thick, at the polar bulk's lattice, between Ta-ended TaC(111) electrodes", "model": "It's a periodic stack at 0 K, which starts as one domain with abrupt, coherent interfaces, though the search may move their outermost anions. One slab of the electrode joins the film's top to the next image's bottom, which shorts the capacitor. The cell's area is 27.2 Å², each plane has 3 of the film's cations, and the electrodes are strained onto it. The alloy is one ordered arrangement, with the same composition in every layer, and its rarer cations in zigzag chains of neighbours across the film, so its gap can differ from a random alloy's. Unless a change is named, the film starts stoichiometric, in whole bilayers. Polarisation is counted from the flat, layered form's, so it points to the metal-polar face.", "method": "Plane-wave PAW DFT in VASP 6.6.1 at 520 eV, with 6 irreducible k-points, Gaussian smearing of 0.15 eV and no spin. For each face the learned potential PET-MAD proposed structures, from a basin-hopping search of the registry and the outermost atoms' places, at one orientation of the electrode. Where it found several low ones, they were ranked by three DFT steps each, in a film of 6 cation planes whose middle was held as in the bulk. The whole stack's atoms and its third cell vector were then relaxed in r²SCAN+rVV10, with PET-MAD proposing the steps. Every other method is a single point on that structure. A barrier is the distance from the Fermi level to the film's band edge, extrapolated to its outermost cations along the straight line of the electrostatic potential at its middle's atoms, whose slope is the field. In a polar (001) fluorite that line is fitted with a tail from each face, which falls to 31% a plane, so its field is the one that the middle would have without the faces' distortions. r²SCAN+rVV10's edges are those of a crystal that repeats the film's middle, on a Γ-centred mesh and without spin–orbit coupling. Each other method's edges are those, moved by its difference from r²SCAN+rVV10 in the bulk. r²SCAN+rVV10, PBEsol, LDA and RPBE, whose gaps are too small, are each self-consistent in the whole stack. The values with HSE06's edges keep r²SCAN+rVV10's potential and Fermi level in the stack. The polarisation is the Berry phase of the crystal that repeats the middle, and the displacement field adds the electrons' response to the film's field, by PBEsol's optical permittivity. A layer's offset is null where it lacks a fifth or more of the bulk's anions. A contact is a pair within 1.2 times the sum of its covalent radii, and isn't a bond where anions lie between two metals.", "known_errors": "These ideal interfaces miss our marks against measured ones, which are rough, oxidised and full of defects. Our 52 barriers with HSE06's edges are a mean of 0.6 eV (28%) off, counting three that we couldn't calculate as wholly wrong, and their changes between electrodes 0.47 eV (94%), with 71% of signs right. In GaN the Fermi level always came out too near the valence band, by up to 1.2 eV. In our own tests, HSE06 in the whole stack differed from its edges alone by a mean of 0.15 eV, and by up to 0.7 (25%). An electrode twice as thick moved two stacks' barriers by up to 0.07 eV (3%), and Quantum ESPRESSO matched VASP's PBEsol barriers to a mean of 0.01 eV (under 1%). The barriers' changes on switching also miss our mark. Eight are a mean of 0.7 eV (130%) from measured ones, which is worse than guessing no change. SrRuO₃'s screening length on BaTiO₃ is 2.1 and 3.4 times two measured ones. An electrode twice as thick moved two stacks' changes by 0.05 eV (14 and 10%). Faces of nearly the same energy can have very different barriers, and the search can miss a lower one. Between HfO₂, Hf₀.₅Zr₀.₅O₂ and ZrO₂ on one electrode, beyond the usual shift between those films, 30% of the barriers differed by over 0.25 eV (14% of their mean), and the worst by 2.5 eV, which can reverse the change on switching. So such a difference may come from the face that was found, and not from the film or electrode.", "numerical_checks": "The relaxation took 9 DFT points, and left a largest force of 0.022 eV/Å. A single point with spin ended with no moment over 0.05 µB. A finer k-mesh moves PBEsol's barriers by up to 0.016 eV (1.0% of its gap), and the voltage across the film from -0.225 to -0.248 V (by 10%).", "doubts": ["Some of these results are doubtful; see the notes after them."], "the_film's_bulk": {"lattice": "stress-free", "atoms_in_its_cell": 12, "that_cell's_r²SCAN+rVV10_edges_A": [5.607, 5.609, 5.167], "angles_deg": [90.0, 90.0, 120.0], "gaps_eV": {"r²SCAN+rVV10": 2.15, "PBEsol": 1.62, "LDA": 1.66, "RPBE": 1.83, "HSE06": 3.45}, "the_polar_phase's_r²SCAN+rVV10_polarisation_across_the_film_uC_per_cm2": 82.8, "its_PBEsol_optical_permittivity": 4.1}, "the_electrodes": {"crystal": "rock-salt TaC", "face": "Ta-ended TaC(111)", "r²SCAN+rVV10_bulk_a_b_c_A": [4.454, 4.454, 4.454], "principal_strains_to_fit_the_film_percent": [2.8, 2.8], "atomic_planes": 7, "atoms_in_its_first_plane": {"Ta": 3}}, "on_switching": {"about": "The downward state is the upward one inverted. Each polarity has its own lowest interfaces, so these include any change in their bonding or registry, which a real electrode may not follow. The effective screening length is ε₀ times the barrier's change over the displacement field's, and is negative where that bonding outweighs the imperfect screening.", "either_electrode": {"electron_barrier_with_the_polarisation_pointing_away_less_towards_it_eV": {"r²SCAN+rVV10": 0.3, "PBEsol": 0.23, "LDA": 0.22, "RPBE": 0.25, "the_methods_agree_in_sign": "yes", "PBEsol_on_a_finer_k-mesh": 0.25}, "r²SCAN+rVV10_effective_screening_length_A": 0.017}}, "polarised_upwards": {"outcome": "It stays polar, with 99% of the bulk's polarisation across its middle.", "between_the_outermost_cation_planes_A": 18.11, "barriers_at_the_bottom_and_top_eV": {"HSE06's edges on r²SCAN+rVV10's line-up": {"for_electrons": [0.42, 0.12], "for_holes": [3.04, 3.34]}, "r²SCAN+rVV10": {"for_electrons": [0.03, -0.27], "for_holes": [2.12, 2.42]}, "PBEsol": {"for_electrons": [-0.25, -0.47], "for_holes": [1.88, 2.1]}, "LDA": {"for_electrons": [-0.23, -0.45], "for_holes": [1.9, 2.12]}, "RPBE": {"for_electrons": [-0.09, -0.34], "for_holes": [1.94, 2.18]}, "PBEsol_on_a_finer_k-mesh": {"for_electrons": [-0.24, -0.49], "for_holes": [1.87, 2.12]}}, "upward_field_in_the_film_MV_per_cm": {"r²SCAN+rVV10": -1.7, "PBEsol": -1.2, "LDA": -1.2, "RPBE": -1.4}, "r²SCAN+rVV10_in_the_middle": {"upward_polarisation_of_its_structure_at_no_field_uC_per_cm2": 81.8, "upward_displacement_field_uC_per_cm2": 81.2, "strain_across_the_film_percent": 0.0}, "r²SCAN+rVV10_cation_planes_from_the_bottom": {"height_A": [0.0, 2.58, 5.16, 7.74, 10.32, 12.9, 15.48, 18.11], "cations'_offset_above_their_layer's_anions_A": [0.83, 0.6, 0.6, 0.6, 0.6, 0.6, 0.59, 0.66], "that_offset_in_the_bulk_A": [0.61, 0.61, 0.61, 0.61, 0.61, 0.61, 0.61, 0.61], "states_at_the_Fermi_level_per_eV_and_cation": [0.047, 0.0023, 0.0003, 9e-05, 0.0002, 0.00079, 0.0043, 0.015], "cations'_mean_Bader_charge_e": [1.0, 1.4, 1.41, 1.41, 1.41, 1.41, 1.4, 0.92]}, "r²SCAN+rVV10_interfaces": {"bottom": {"outermost_cations_to_the_electrode's_first_plane_A": 2.49, "that_plane's_buckling_A": 0.14, "outermost_non-metals'_heights_beyond_those_cations_A": {"O": [0.39, 0.41, 1.69]}, "contacts_from_the_film_to_the_electrode": [{"pair": "O–Ta", "per_nm2": 18.4, "shortest_and_mean_A": [2.05, 2.06]}, {"pair": "Zn–Ta", "per_nm2": 22.0, "shortest_and_mean_A": [2.88, 3.05]}, {"pair": "Mg–Ta", "per_nm2": 11.0, "shortest_and_mean_A": [3.18, 3.29]}], "this_face_has_reacted": "The electrode took 1 of the film's O in each cell, against 3 of its cations in a plane.", "Bader_charge_of_the_electrode's_nearer_half_e_per_nm2": 7.54, "outermost_non-metals'_mean_Bader_charges_e": {"O": -1.37}, "search": "PET-MAD relaxed 192 structures, and DFT tried 2. In J/m² over the chosen one they had 0.03, 0.00 in r²SCAN+rVV10, roughly, and -0.27, 0.00 on PET-MAD."}, "top": {"outermost_cations_to_the_electrode's_first_plane_A": 2.26, "that_plane's_buckling_A": 0.01, "outermost_non-metals'_heights_beyond_those_cations_A": {"O": [-0.67, -0.66, -0.64]}, "contacts_from_the_film_to_the_electrode": [{"pair": "Zn–Ta", "per_nm2": 22.0, "shortest_and_mean_A": [2.84, 2.84]}, {"pair": "Mg–Ta", "per_nm2": 11.0, "shortest_and_mean_A": [3.12, 3.13]}], "Bader_charge_of_the_electrode's_nearer_half_e_per_nm2": 2.02, "outermost_non-metals'_mean_Bader_charges_e": {"O": -1.41}, "search": "PET-MAD relaxed 192 structures, and DFT tried 4. In J/m² over the chosen one they had 0.01, 0.02, 0.00, 0.41 in r²SCAN+rVV10, roughly, and -0.12, -0.10, 0.00, 0.08 on PET-MAD."}}, "r²SCAN+rVV10_structure": {"formula": "O24Mg8Zn16Ta12C9", "cell_A": [[5.607, 0.0, 0.0], [-2.804, 4.858, 0.0], [-1.7, 0.244, 30.312]], "atoms_x_y_z_A": "Ta -0.17 3.02 -4.95; Ta 2.65 1.38 -4.95; Ta 2.65 4.64 -4.92; C 0.75 1.35 -3.70; C 0.79 4.66 -3.70; C 3.59 3.04 -3.70; Ta 1.69 3.00 -2.58; Ta 4.49 1.43 -2.45; Ta -1.05 4.62 -2.44; O 2.63 4.60 -1.69; O 4.47 1.61 -0.41; O -0.89 4.70 -0.39; Zn 0.24 3.07 -0.09; Zn 2.51 1.78 -0.09; Mg 5.58 0.03 0.18; O 0.00 3.18 1.92; O 2.74 1.60 1.92; O 2.78 4.82 2.09; Mg -0.91 4.80 2.54; Zn 4.60 1.62 2.55; Zn 1.83 3.17 2.63; O -0.95 4.83 4.53; O 4.64 1.60 4.54; O 1.85 3.21 4.60; Mg 2.79 4.84 5.13; Zn -0.03 3.21 5.17; Zn 2.78 1.58 5.17; O -2.80 4.85 7.11; O -0.02 3.23 7.15; O 2.80 1.60 7.15; Zn 1.87 3.23 7.73; Zn 4.67 1.60 7.75; Mg -0.94 4.85 7.75; O 1.84 0.00 9.71; O 1.86 3.25 9.72; O 4.66 1.61 9.73; Zn 2.78 1.62 10.31; Zn -0.01 3.25 10.32; Mg 5.60 0.00 10.34; O -0.01 3.27 12.30; O 2.79 1.62 12.30; O 0.02 0.02 12.31; Zn -0.94 1.64 12.87; Zn 1.87 3.25 12.87; Mg 1.87 0.02 12.95; O 4.66 1.63 14.85; O 1.86 3.27 14.86; O 1.84 0.02 14.94; Zn 0.00 3.23 15.47; Zn 2.80 1.67 15.47; Mg 5.55 0.02 15.50; O 0.03 3.23 17.44; O 2.83 1.67 17.45; O 5.59 0.02 17.47; Mg 1.89 0.02 17.86; Zn -0.93 1.65 18.23; Zn 1.87 3.26 18.23; Ta 2.81 1.63 20.37; Ta 0.01 0.02 20.37; Ta 0.00 3.25 20.38; C 0.94 1.64 21.52; C -1.86 3.25 21.52; C 3.76 0.02 21.53; Ta 1.89 3.26 22.77; Ta 1.89 0.01 22.77; Ta -0.92 1.63 22.78; C 2.81 1.64 24.06; C 0.02 0.02 24.06; C 0.00 3.25 24.06"}}, "notes_on_the_results": {"doubts": ["In this stack, the bottom face reacted in the search and isn't abrupt, as the electrode took 1 of the film's O in each cell, against 3 of its cations in a plane.", "In this stack, in r²SCAN+rVV10 a band edge at a face is within 0.3 eV of the Fermi level or past it, so carriers may spill into the film and screen it more than they would with the true gap."]}, "run_times": ["r²SCAN+rVV10 relaxation of the film's bulk crystal in VASP (12 atoms): 1,563 s on 32 vCPUs (AMD EPYC).", "r²SCAN+rVV10, PBEsol, LDA, RPBE, TASK band edges of the film's bulk crystal in VASP (12 atoms): 233 s on 32 vCPUs (AMD EPYC).", "HSE06 band edges of the film's bulk crystal in VASP (12 atoms): 1,247 s on 32 vCPUs (AMD EPYC).", "r²SCAN+rVV10 Berry phases and PBEsol optical permittivity of the film's bulk crystal in VASP (12 atoms): 594 s on 32 vCPUs (AMD EPYC).", "r²SCAN+rVV10 relaxation of an electrode's bulk crystal in VASP (8 atoms): 668 s on 16 vCPUs (AMD EPYC).", "search for an interface's structure with the learned potential PET-MAD, 2 runs (45 atoms): 130 to 189 s each on 32 vCPUs (AMD EPYC, Intel Xeon).", "first relaxation of a capacitor with the learned potential PET-MAD, 6 runs (57 to 69 atoms): 15 to 19 s each on 8 vCPUs (AMD EPYC).", "r²SCAN+rVV10 relaxation of a capacitor in VASP, with steps from PET-MAD, 6 runs (57 to 69 atoms): 1,308 to 2,876 s each on 32 vCPUs (AMD EPYC, Intel Xeon).", "r²SCAN+rVV10 single point of a capacitor in VASP, with Bader charges by critic2 (69 atoms): 626 s on 32 vCPUs (Intel Xeon).", "PBEsol, LDA, RPBE single points of a capacitor in VASP (69 atoms): 782 s on 32 vCPUs (Intel Xeon).", "PBEsol single point of a capacitor in VASP (69 atoms): 642 s on 32 vCPUs (Intel Xeon).", "r²SCAN+rVV10 single point of a capacitor with spin in VASP (69 atoms): 1,550 s on 32 vCPUs (Intel Xeon).", "r²SCAN+rVV10 band edges and Berry phase of a crystal that repeats the film's middle in VASP (12 atoms): 75 s on 32 vCPUs (AMD EPYC)."]}